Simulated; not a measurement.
{"formula": "TiVWIr", "space_group": "F-43m", "property": "orbital make-up of the electronic states", "method": {"name": "r²SCAN, with Löwdin's projections of the states", "program": "our DFT code", "known_error": "In our tests on 61 crystals, our DFT code and VASP agreed within 0.05 eV on a centre and 1 point on a share nine times in ten, but another choice of orbitals often changes a share by 10 to 60% of itself, and typically moves a centre by 0.1 eV, or by 0.3 for an early metal's d and 0.7 for a metal's p."}, "notes": ["Our DFT code projects the states on free atoms' orbitals, made orthogonal by Löwdin's method, and our own script averages over energy, so counts and shares are approximate.", "A shell's centre is the mean energy of the middle 80% of its filled states, over all its element's atoms, and its marks are the means around their 10% and 90% points. Its count includes its share of the bonds, so a formally empty shell has one too.", "Energies are from the Fermi level, and states are counted down to −12 eV, or −17 for Ti 3d, V 3d and W 5d. A shell may have gaps between its marks, so its centre is a mean and needn't be a level. Weight in a distant band can pull a mark far out, and the centre too.", "Densities of states are of both spins, and are converged to about 5%, except beside narrow peaks and in dips. Those at the Fermi level are averaged over about 0.1 eV, so beside a steep edge they take in its tail.", "The rest of the states lies in shells that aren't named, such as most elements' outer s, or in no orbital, as between the atoms. Most metals' empty p shells aren't projected on, so their neighbours' counts and shares take in part of that weight.", "These states are calculated without spin–orbit coupling, which would split Ir 5d and W 5d."], "structure": {"cell": {"a": 6.145}, "sites": [["Ti", "4a", 0, 0, 0], ["V", "4b", 0.5, 0.5, 0.5], ["W", "4c", 0.25, 0.25, 0.25], ["Ir", "4d", 0.75, 0.75, 0.75]], "relaxed_in": "r²SCAN", "starting_structure": "a calculated one from the Alexandria database"}, "values": {"filled_shells": {"Ti 3d": {"electrons_per_atom": 2.9, "centre_eV": -2.61, "lower_mark_eV": -5.1, "upper_mark_eV": -1.0}, "V 3d": {"electrons_per_atom": 3.8, "centre_eV": -2.45, "lower_mark_eV": -4.8, "upper_mark_eV": -0.9}, "W 5d": {"electrons_per_atom": 5.2, "centre_eV": -2.36, "lower_mark_eV": -5.0, "upper_mark_eV": -0.8}, "Ir 5d": {"electrons_per_atom": 7.8, "centre_eV": -4.02, "lower_mark_eV": -5.2, "upper_mark_eV": -1.8}}, "states_at_the_fermi_level_per_eV_per_atom": 0.21, "mean_states_per_eV_per_atom_in_ranges_from_the_fermi_level": {"−1.5 to 0 eV": 0.75, "−0.3 to 0 eV": 0.14, "0 to 0.3 eV": 0.54, "0 to 1.5 eV": 1.21}, "shares_at_the_fermi_level_percent": {"V 3d": 31, "Ti 3d": 17, "W 5d": 16, "Ir 5d": 12, "the rest": 23}, "states_at_the_fermi_level_per_eV_per_atom_of_its_element": {"Ti 3d": 0.15, "V 3d": 0.27, "W 5d": 0.14, "Ir 5d": 0.1}}, "ground_state": {"method": "r²SCAN", "program": "our DFT code", "energy_above_hull_meV_per_atom": 86, "magnetic_order": "none"}, "notes_on_the_results": {"notes": ["Within 1.5 eV of the Fermi level the density of states, per eV and atom and averaged over about 0.1 eV, is highest (2.35) at +0.90 eV. It stays above half of that from +0.58 to +1.13 eV. Within 1.5 eV of the Fermi level it is lowest (0.13) at −0.15 eV.", "The remaining notes are on the crystal's structure and ground state.", "Spin–orbit coupling takes the ground state's density of states at the Fermi level from 0.21 to 0.10 per eV per atom."]}, "run_times": {"this_property": ["Our DFT code, r²SCAN single point with density of states (4 atoms, 10×10×10 k-mesh, 19×19×19 k-mesh for the density of states): 15 s on 4 vCPUs (AMD EPYC)."]}}